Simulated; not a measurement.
{"formula": "LaZn3As3", "space_group": "Pnma", "property": "point defect", "of": {"defect": "Zn vacancy", "site": ["Zn", "4c", 0.4339, 0.25, 0.9643]}, "method": {"name": "HSE06 supercell at one k-point, with the atoms held where r²SCAN left them after a search in PBEsol, and corrected for its size", "program": "VASP 6.6.1, with our DFT code for the band gap and the permittivities, and pydefect 0.10.1 for the correction"}, "notes": ["Charges from +2 to −2 were calculated, in a supercell of 84 atoms whose images lie 11.6 Å apart. There, at one mean-value k-point, away from Γ, VASP relaxed 30 defect structures with PBEsol, and then, with r²SCAN, the best at each charge that the defect held. A relaxation stops, often at its first step in the second functional, once it is predicted to gain under 4 meV more in the first or 8 meV in the second, and that gain is counted. One that runs out of steps may have up to 50 meV left. The size correction (after Kumagai and Oba) uses a static permittivity of 23 to 32 by axis, from our DFT code's perturbation theory with r²SCAN. That functional gives this crystal a direct gap of only 0.50 eV, so the permittivity is a rough one, from a coarse k-mesh that avoids the points of high symmetry. Of three sites it is on the one that is lowest at a charge of −2, by 0.08 and 0.37 eV in PBEsol. Its other charges were started only there, and on another site its levels may differ.", "At a charge of 0 or above, the vacancy's holes can bond the anions around it in many ways. So further starting structures brought those anions together, or moved one towards the empty site. The most promising new structures, if any, were also relaxed in r²SCAN, and count where it finds them clearly lower. A still lower one isn't ruled out. Much of the conduction-band bottom lies on La, whose 4f levels r²SCAN misplaces, so the defect's levels are less sure than usual.", "A shallow level's depth isn't the hybrid's own, since the model takes its mass and permittivity from the study in r²SCAN."], "caution": "Some of these results are doubtful; see the notes after them.", "values": {"host_band_gap_eV": 0.44, "stable_charges": [0, -1, -2], "transition_levels": [{"charges": "0/-1", "above_valence_band_eV": 0.0, "below_conduction_band_eV": 0.44, "kind": "shallow acceptor"}, {"charges": "-1/-2", "above_valence_band_eV": 0.03, "below_conduction_band_eV": 0.42, "kind": "shallow acceptor"}]}, "structure": {"cell": {"a": 12.613, "b": 4.1, "c": 11.563}, "sites": [["La", "4c", 0.1622, 0.25, 0.0602], ["Zn", "4c", 0.0511, 0.25, 0.7655], ["Zn", "4c", 0.2211, 0.25, 0.3485], ["Zn", "4c", 0.4339, 0.25, 0.9643], ["As", "4c", 0.138, 0.25, 0.5664], ["As", "4c", 0.3543, 0.25, 0.7634], ["As", "4c", 0.4139, 0.25, 0.382]], "relaxed_in": "r²SCAN", "starting_structure": "a measured one from the Crystallography Open Database"}, "ground_state": {"method": "r²SCAN", "program": "our DFT code", "energy_above_hull_meV_per_atom": 0, "magnetic_order": "none"}, "notes_on_the_results": {"notes": ["VASP then ran HSE06 on three of the defect's structures and on the perfect cell, with the atoms held. Those are the states that were stable in r²SCAN or might become so, and the hybrid hasn't tested any other charge. The valence-band top is the perfect cell's highest level, moved by r²SCAN's step from its k-point to the true top, and the gap of 0.4 eV is HSE06's by our DFT code.", "As the Fermi level rises through the gap, the defect's charge goes from 0 to −1, then −2. (0/−1) is shallow: no deeper state of its hole was found, and a hydrogen-like model with a calculated band mass of 0.4 free-electron masses binds it by under 0.01 eV. (−1/−2) is shallow: no deeper state of its hole was found, and a hydrogen-like model with a calculated band mass of 0.4 free-electron masses binds it by roughly 0.027 eV. No positive state was found to be stable in the gap.", "Counting from the valence-band top, the study from r²SCAN's energies, in the same gap, has (0/−1) shallow, under 0.01 eV from the valence-band top by a hydrogen-like model; (−1/−2) shallow, about 0.027 eV from the valence-band top by a hydrogen-like model.", "At a charge of −2, its 4 nearest As (at first 2.53 to 2.60 Å away) move about 0.05 Å outwards, and its 3 nearest Zn (at first 2.77 to 3.04 Å away) move about 0.2 Å inwards.", "In HSE06 some of the charge is in a band at a charge of −1, so that state is left out.", "These further numbers aren't settled. A state at a charge of −1 isn't counted, since some of the charge is in a band. If it is counted, then by HSE06's own states, at 0, −1 and −2, (−1/−2) lies 0.10 eV above the valence-band top. The energy of so spread a hole depends on the cell. At its one k-point, the perfect crystal's highest filled level lies 0.17 eV below the valence-band top, and the hole gains up to 0.07 eV by exchange with itself.", "Another form of this crystal is 3 meV per atom lower, so this one may be unstable to a distortion that this supercell can't hold.", "The remaining notes are on the crystal's structure and ground state.", "In r²SCAN, a gap as narrow as this crystal's is often half the real one, or less."], "on_the_method": {"known_error": "This sort of defect wasn't checked systematically, but donors' levels deeper than 0.1 eV were 0.3 eV from measured ones on average, and anion vacancies' 0.5 eV."}}, "run_times": {"this_property": ["Our DFT code, r²SCAN single point (28 atoms, 20 k-points): 16 s on 4 vCPUs (Intel Xeon 6975P-C).", "Our DFT code, HSE06 single point with band energies (28 atoms, 24 k-points, bands at 1 k-point): 7.1 min on 32 vCPUs (Intel Xeon).", "Our DFT code, r²SCAN single point with band energies (28 atoms, 32 k-points, bands at 4 k-points): 42 s on 4 vCPUs (Intel Xeon).", "Our DFT code, r²SCAN DFPT permittivity and Born charges with their ground state (28 atoms, 12 k-points): 12 min on 16 vCPUs (Intel Xeon).", "Our DFT code, r²SCAN DFPT Γ-point phonons with their ground state (28 atoms, 12 k-points): 39 min on 16 vCPUs (Intel Xeon).", "pydefect, finite-size charge corrections, 26 runs: 2 to 3 s each on 4 vCPUs, summing to 57 s.", "Its runs, timed or not, include those on the perfect crystal, and the semilocal search for the defect's structures."]}}